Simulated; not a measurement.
{"fragment": "Al(CH3)2Cl", "formula": "AlC2H6Cl", "covered_by": "tmm*, 2 in the cell, or 1.9 a nm²", "abbreviations": {"tmm": "trimethylenemethane, C4H6"}, "face": "RuAl(100)", "about": "Part of a network of reactions for the thermal atomic layer deposition of RuAl on itself. The slab was cut from the crystal at rev-vdW-DF2's lattice (a = 2.993 Å), and is 8.8 Å thick, with its lowest 57% of atoms held and Al outermost. In rev-vdW-DF2 it had the lowest surface energy of 8 endings of 5 low-index faces that aren't polar, each in its smallest cell, at chemical potentials midway between those of the film's equilibria with its two neighbouring solids. In rev-vdW-DF2's tests of this slab with Cl, CO and an adatom, a finer k-mesh than the energies' moved an energy of adsorption by up to 0.02 eV (0.9%), a wider cell (where the site was the same) by 0.02 eV (0.9%), and more held layers by 0.02 eV (1.2%), where the percentages are of those energies' mean size.", "method": "Plane-wave PAW DFT in our DFT code. rev-vdW-DF2 made the structures and vibrations, from starts that learned potentials proposed, and r²SCAN+rVV10, optB88-vdW and RPBE are single points on those structures. optB88-vdW is close kin to rev-vdW-DF2, so their agreement shows little. RPBE has no dispersion, so it binds large fragments too weakly, to the slab and to each other. A star marks what is adsorbed. Energies are electronic, with no zero-point energy unless they say so. PET-MAD ran with D3 dispersion. The slab is Al48Ru36, with its lowest 48 atoms held, in a cell of 1.07 nm² by 27.5 Å, with a dipole correction. Its k-mesh is 2×2 shifted for structures and 3×3 for energies, which are extrapolated from a Gaussian smearing of 0.2 eV. Each energy had a search for lower electronic states. rev-vdW-DF2's also tested for a magnet, and the other methods have spin only where it found one. In a bond or a structure the slab's atoms are marked (s) and the layer's (l), and z is from the slab's highest atom under the layer alone. Atoms count as bonded within 1.22 times the sum of their covalent radii plus 0.1 Å, and hollows of different stacking aren't told apart. Wavenumbers are with the slab held still, so by the reduced mass the stretch of a bond to one of its atoms is too low, by up to about half where that atom is much the lighter. The layer is held still too, so the stretch of a heavy atom's bond to one of its light atoms can be several times too low. The layer's copies are spectators, and whatever the equation names is added to them. Every structure has that same count, which stay whole on the slab but are arranged anew, and its energy is taken against the layer alone, as its own search arranged it, which needn't be the lowest way. What is added can squeeze the spectators into the rest of a small cell, which can cost more than on a wide face at this coverage. Only a metal atom that is added, bare or in a complex, may bond to spectators, and not if one of its ligands is their like. Any other bond to one counts as another species, and so as another step. Whether such a layer would form, or last at a process's temperature, isn't tested here.", "the_layer_alone_in_rev-vdW-DF2": {"copies_by_their_bonds": {"C to 1 Al (×3)": 2}}, "known_errors": ["Against 9 binding energies of H, O and small molecules on Ru, Rh and Ir, derived from measurements, the mean absolute error was 0.33 eV (29% of the mean size) in rev-vdW-DF2, 0.49 (43%) in r²SCAN+rVV10, 0.33 (29%) in optB88-vdW and 0.29 (25%) in RPBE. In rev-vdW-DF2, all of them were too strong. RPBE's error is mostly that of NH₃ and two alkanes, which it binds too weakly or not at all. In rev-vdW-DF2, 7 differences between them of over 0.2 eV (0.61 on average) were 25% off, and 100% had the right sign. So rev-vdW-DF2 missed our pass mark (0.2 eV and 25%, with differences under 50% off and 85% right in sign). Trends between faces are barely tested. No measured case had a halogen, a precursor or a large ligand, or was on Mo or a compound.", "In all 26 whole reactions that were checked against tabulated enthalpies (of metal halides, carbonyls and RuO₄), all four methods put the way from the gaseous precursor to the film too far uphill, by a mean 1.6 to 1.9 eV a molecule (47% to 57% of the mean size). Their spread doesn't show this error, and how it's shared among the steps is unknown.", "That check is of clean faces. Among spectators only two values were checked, water's binding among O on Ru and CO's barrier to burning among O on Rh (with 0.44 of a layer, against the measured 0.5), and the mean absolute error was 0.18 eV (20% of the mean size) in rev-vdW-DF2, 0.33 (37%) in r²SCAN+rVV10, 0.18 (21%) in optB88-vdW and 0.27 (30%) in RPBE. These are too few for a pass.", "A lower arrangement may exist. A fragment that is no step's reactant has seldom had such a start.", "Of 161 random states and tops on covered faces, a search twice as long from another seed found one lower by over 0.1 eV for 29 (18%), by 1.12 eV at most, and only a higher one for 25. It found one for 1 of the 2 that had none.", "In 14 random cases with no spin in the narrower cells, VASP's r²SCAN+rVV10 gave the saddles' heights over their two ends within 0.008 eV of this program's on average (1.0% of their mean size), and 0.04 eV at worst."], "search": "The learned potential PET-MAD relaxed 56 starts, and then 32 changes to the lowest. The starts brought the free molecule down onto the layer or into a hole in it, or took its poses from the clean face, so a lower form may lie behind a barrier. Another learned potential relaxed the lowest again. DFT relaxed 6 of the proposed structures.", "reaction": "Al(CH3)2Cl(g) → Al(CH3)2Cl*", "its_energy_eV": {"covered": {"rev-vdW-DF2": -1.79, "r²SCAN+rVV10": -2.0, "optB88-vdW": -1.84, "RPBE": -0.51, "range": "1.49 eV, 97% of their mean size (0.21 eV without RPBE)", "signs": "agree"}, "clean": {"rev-vdW-DF2": -1.77, "r²SCAN+rVV10": -1.95, "optB88-vdW": -1.79, "RPBE": -0.88}}, "rise_from_the_clean_face_eV": {"rev-vdW-DF2": -0.02, "r²SCAN+rVV10": -0.05, "optB88-vdW": -0.05, "RPBE": 0.37, "range": "0.42 eV, 343% of their mean size (0.03 eV without RPBE)", "signs": "differ, but only by RPBE's"}, "entrance": "PET-MAD pressed the molecule through the layer onto the slab and lifted it off in several ways, and DFT relaxed only the highest point of the lowest one or two, with the height of its centre held and springs that keep its bonds from stretching far, which can raise it. A point whose layer then moved by over 0.8 Å is passed over, so the easiest way in may be lower. It lay 4.4 Å from the slab, and at -0.31 eV against the free molecule in rev-vdW-DF2. So no clear barrier over the gas was seen, but the potential may hide one further in.", "in_rev-vdW-DF2": {"bonded": "Al to 4 Al and 1 Ru; C to 1 Al; Cl to 1 Al", "bonded_on_the_clean_face": "Al to 4 Al and 1 Ru; C to 1 Al; Cl to 1 Al", "bonds_to_the_slab_Å": {"Al1–Al(s)": [2.58, 2.82, 2.9, 3.05], "Al1–Ru(s)": [2.61], "C6–Al(s)": [2.25], "Cl10–Al(s)": [2.38]}, "own_bonds_Å": {"Al1–C2": 1.98, "Al1–C6": 2.13, "Al1–Cl10": 2.37}, "bader_charge_e": -0.37, "bader_charges_e": {"Al1": 2.07, "C2": -0.69, "C6": -0.88, "Cl10": -0.88}, "work_function_eV": {"the_layer_alone": 3.76, "with_it": 3.95}, "to_the_nearest_spectators_Å": ["Cl10–H(l) 2.75", "Cl10–H(l) 3.16"], "structure_Å": "Al1 0.00 0.00 1.50; C2 1.10 -0.79 2.94; H3 0.78 -0.36 3.90; H4 0.97 -1.89 3.02; H5 2.18 -0.59 2.84; C6 -1.93 -0.61 2.17; H7 -1.80 0.05 3.04; H8 -1.79 -1.65 2.49; H9 -3.01 -0.49 1.94; Cl10 -0.18 2.24 2.26; Ru(s) 0.23 0.05 -1.10; Al(s) -1.99 -0.45 -0.08; Al(s) -0.19 2.29 -0.12; Al(s) 2.45 0.46 -0.25; Al(s) 0.74 -2.18 -0.26; H(l) 1.22 4.59 2.52; H(l) -3.34 2.39 2.29"}, "run_times": ["a search for a fragment's layers with the learned potential PET-MAD (144 atoms): 2,945 s on 16 vCPUs (AMD EPYC).", "anneals by molecular dynamics, and relaxations with a learned potential, and not DFT (104 atoms): 141 s on one shared H100.", "relaxations with a learned potential, and not DFT, 2 runs (104 to 114 atoms): 1 to 3 s each on one shared H100.", "rev-vdW-DF2 relaxation of a slab in our DFT code, 11 runs (104 to 114 atoms): 65 to 227 s each on 16 vCPUs (AMD EPYC, Intel Xeon).", "rev-vdW-DF2 single point on a slab in our DFT code, with a search for lower electronic states, 6 runs (104 to 114 atoms): 28 to 540 s each on 16 vCPUs (AMD EPYC, Intel Xeon).", "a search for a fragment's poses with the learned potential PET-MAD (94 atoms): 673 s on 16 vCPUs (AMD EPYC).", "a search for a fragment's poses among spectators with the learned potential PET-MAD (114 atoms): 630 s on 16 vCPUs (AMD EPYC).", "r²SCAN+rVV10 single point on a slab in our DFT code, with a search for lower electronic states, 4 runs (104 to 114 atoms): 132 to 268 s each on 16 vCPUs (AMD EPYC, Intel Xeon).", "optB88-vdW single point on a slab in our DFT code, with a search for lower electronic states, 4 runs (104 to 114 atoms): 57 to 130 s each on 16 vCPUs (AMD EPYC, Intel Xeon).", "RPBE single point on a slab in our DFT code, with a search for lower electronic states, 4 runs (104 to 114 atoms): 36 to 54 s each on 16 vCPUs (AMD EPYC).", "rev-vdW-DF2 force constants of an adsorbate by finite differences in our DFT code, 2 runs (114 atoms): 554 to 732 s each on 16 vCPUs (AMD EPYC, Intel Xeon).", "rev-vdW-DF2 relaxation with a molecule's height held in our DFT code, with the learned potential PET-MAD choosing the steps, 2 runs (114 atoms): 54 to 223 s each on 16 vCPUs (AMD EPYC, Intel Xeon)."]}